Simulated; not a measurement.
{"formula": "SrAg2NiF6", "space_group": "P2_1/c", "property": "Bader charges", "method": {"name": "r²SCAN+U (U = 2.4 eV on Ni), with Bader's analysis of the density", "program": "our DFT code", "known_error": "In our tests on over 100 crystals, our DFT code's and VASP's mean charges of an element differed by 0.01 e in the median, and by about 0.3 e at most, in perchlorates, where our DFT code's match a calculation with all the electrons."}, "notes": ["A Bader charge is not an oxidation state: in a salt it's usually smaller, and in an alloy it also counts how the atoms share the space.", "Our own script averages the atoms' charges, and gives any maximum of the density on a bond between two like atoms of a non-metal or metalloid to those atoms.", "The remaining notes are on the crystal's structure and ground state.", "In our tests on five chlorides and bromides, the gap in r²SCAN with a U was up to 1.5 eV too narrow. We have tested no fluoride, whose gap may be several eV too narrow.", "r²SCAN+U can choose the wrong magnetic order, or give one to a crystal that really has none."], "caution": "The crystal's structure or ground state is in some doubt; see the notes after the results.", "values": {"mean_charges_e": {"Ag": 0.77, "Sr": 1.7, "Ni": 1.5, "F": -0.79}, "mean_basin_volumes_Å3": {"Ag": 19.2, "Sr": 16.3, "Ni": 8.7, "F": 13.4}}, "structure": {"cell": {"a": 5.79, "b": 5.989, "c": 10.022, "beta": 123.95}, "sites": [["Ag", "4e", 0.2725, 0.059, 0.7518], ["Sr", "2a", 0, 0, 0], ["Ni", "2d", 0.5, 0, 0.5], ["F", "4e", 0.1535, 0.0567, 0.277], ["F", "4e", 0.2845, 0.6786, 0.0626], ["F", "4e", 0.4025, 0.2217, 0.072]], "relaxed_in": "r²SCAN+U (U = 2.4 eV on Ni)", "starting_structure": "a calculated one from the Alexandria database"}, "ground_state": {"method": "r²SCAN+U", "program": "our DFT code", "energy_above_hull_meV_per_atom": 62, "magnetic_order": "ferromagnetic", "kind_of_order_is_decided_in_this_method": false}, "notes_on_the_results": {"notes": ["The remaining notes are on the crystal's structure and ground state.", "The magnetic order is undecided, since the lowest states are too close to rank with confidence."]}, "run_times": {"this_property": ["Our DFT code, r²SCAN+U single point with Bader charges (20 atoms, 140 k-points, spin-polarised): 61 s on 16 vCPUs (AMD EPYC)."]}}